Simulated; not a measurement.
{"formula": "La2PdAu3Zn4", "space_group": "P-4m2", "property": "orbital make-up of the electronic states", "method": {"name": "r²SCAN, with Löwdin's projections of the states", "program": "our DFT code", "known_error": "In our tests on 61 crystals, our DFT code and VASP agreed within 0.05 eV on a centre and 1 point on a share nine times in ten, but another choice of orbitals often changes a share by 10 to 60% of itself, and typically moves a centre by 0.1 eV, or by 0.3 for an early metal's d and 0.7 for a metal's p."}, "notes": ["Our DFT code projects the states on free atoms' orbitals, made orthogonal by Löwdin's method, and our own script averages over energy, so counts and shares are approximate.", "A shell's centre is the mean energy of the middle 80% of its filled states, over all its element's atoms, and its marks are the means around their 10% and 90% points. Its count includes its share of the bonds, so a formally empty shell has one too.", "In our tests against measurement (in arXiv:1505.05245 and arXiv:2007.11150), r²SCAN put the d states of Zn and Cd 1.6 to 3.2 eV too high.", "Energies are from the Fermi level, and states are counted down to −12 eV, or −17 for La 5d and Zn 3d. A shell may have gaps between its marks, so its centre is a mean and needn't be a level. Weight in a distant band can pull a mark far out, and the centre too.", "Densities of states are of both spins, and are converged to about 5%, except beside narrow peaks and in dips. Those at the Fermi level are averaged over about 0.1 eV, so beside a steep edge they take in its tail.", "The d shell of La is wide enough to take in part of the neighbours' states, so its weight in the filled states and at the Fermi level can be too high.", "The f shell of La is empty in the free atom, so its count is mixed in from other states, and its weight in the filled states and at the Fermi level depends much on the projection.", "These states are calculated without spin–orbit coupling, which would split Au 5d."], "caution": "Some of these results are doubtful; see the notes after them.", "values": {"filled_shells": {"La 5d": {"electrons_per_atom": 2.3, "centre_eV": -2.44, "lower_mark_eV": -6.4, "upper_mark_eV": -0.2}, "La 4f": {"electrons_per_atom": 0.2, "centre_eV": -1.86, "lower_mark_eV": -5.5, "upper_mark_eV": -0.1}, "Pd 4d": {"electrons_per_atom": 9.5, "centre_eV": -3.01, "lower_mark_eV": -4.7, "upper_mark_eV": -2.0}, "Au 5d": {"electrons_per_atom": 9.7, "centre_eV": -5.01, "lower_mark_eV": -6.7, "upper_mark_eV": -4.0}, "Zn 3d": {"electrons_per_atom": 10.0, "centre_eV": -7.45, "lower_mark_eV": -7.7, "upper_mark_eV": -6.5}}, "states_at_the_fermi_level_per_eV_per_atom": 0.62, "mean_states_per_eV_per_atom_in_ranges_from_the_fermi_level": {"−1.5 to 0 eV": 0.41, "−0.3 to 0 eV": 0.59, "0 to 0.3 eV": 0.65, "0 to 1.5 eV": 0.58}, "shares_at_the_fermi_level_percent": {"La 5d": 41, "La 4f": 5, "Au 5d": 3, "Pd 4d": 3, "Zn 3d": 1, "the rest": 47}, "states_at_the_fermi_level_per_eV_per_atom_of_its_element": {"La 5d": 1.28, "La 4f": 0.15, "Pd 4d": 0.17, "Au 5d": 0.07, "Zn 3d": 0.009}}, "structure": {"cell": {"a": 4.468, "c": 10.196}, "sites": [["La", "2g", 0, 0.5, 0.2451], ["Pd", "1a", 0, 0, 0], ["Au", "1b", 0.5, 0.5, 0], ["Au", "2g", 0, 0.5, 0.6315], ["Zn", "1c", 0.5, 0.5, 0.5], ["Zn", "1d", 0, 0, 0.5], ["Zn", "2g", 0, 0.5, 0.8793]], "relaxed_in": "r²SCAN", "starting_structure": "a calculated one from the Alexandria database"}, "ground_state": {"method": "r²SCAN", "program": "our DFT code", "energy_above_hull_meV_per_atom": 27, "magnetic_order": "none"}, "notes_on_the_results": {"notes": ["Within 1.5 eV of the Fermi level the density of states, per eV and atom and averaged over about 0.1 eV, is highest (0.72) at +0.35 eV. Within 1.5 eV of the Fermi level it is lowest (0.22) at −1.25 eV.", "The rest of the states lies in shells that aren't named, such as most elements' outer s, or in no orbital, as between the atoms. At the Fermi level it is so large that the named shells are a poor description. Most metals' empty p shells aren't projected on, so their neighbours' counts and shares take in part of that weight."]}, "run_times": {"this_property": ["Our DFT code, r²SCAN single point with density of states (10 atoms, 256 k-points, 1,575-point k-mesh for the density of states): 32 s on 16 vCPUs (AMD EPYC)."]}}